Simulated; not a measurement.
{"formula": "Y2CoSe", "space_group": "Cmcm", "property": "magnetic ground state among collinear orders", "method": {"name": "r²SCAN", "program": "dft", "known_error": "On metals of V to Ni other than oxides and halides in our tests, it told rightly whether a magnet has a net moment or is an antiferromagnet in 82 of 96, made strong magnets' net moments 14% too large on average, and gave moments to 13 of 22 that have no magnetic order. Its competing phases and elements may have used one too. Put on one zero, their energies agreed within 0.13 meV per atom in nine of ten, but about one magnetic run in fifty ended in another state."}, "notes": ["The moments are spins alone, and a site's is that within a sphere whose radius is about 0.4 of its atom's shortest bond.", "A label such as Y2 counts that element's sites, in the structure's order.", "Plain r²SCAN's moments in the antiferromagnetic metals that we tested were about right where the measured ones are large, but 1 to 2 μB too high where those are about 2 μB or less. Plain r²SCAN also gives moments, small or large, to many metals that have no magnetic order."], "caution": "Some of these results are doubtful; see the notes after them.", "structure": {"cell": {"a": 4.065, "b": 22.552, "c": 3.981}, "sites": [["Y", "4c", 0, 0.0648, 0.25], ["Y", "4c", 0, 0.321, 0.25], ["Co", "4c", 0, 0.4756, 0.25], ["Se", "4c", 0, 0.1929, 0.25]], "relaxed_in": "r²SCAN", "starting_structure": "a calculated one from the Alexandria database"}, "values": {"magnetic_order": "antiferromagnetic", "kind_of_order_is_decided_in_this_method": true, "net_moment_μB_per_formula_unit": 0.0, "site_moments_μB": {"Y2": [0.07, -0.07], "Co": [1.56, -1.56]}, "list_of_orders": [{"order": "the ground state's order (spins opposed in none of the Co–Co pairs at 2.28 Å, all at 4.08 Å and half at 10.49 Å)", "energy_meV_per_magnetic_atom": -50}, {"order": "parallel spins", "energy_meV_per_magnetic_atom": 0}, {"order": "spins opposed in none of the Co–Co pairs at 2.28 Å, none at 4.08 Å and all at 10.49 Å", "energy_meV_per_magnetic_atom": 5.9}, {"order": "spins opposed in half of the Co–Co pairs at 2.28 Å, none at 4.08 Å and half at 10.49 Å", "energy_meV_per_magnetic_atom": 162}, {"order": "spins opposed in all of the Co–Co pairs at 2.28 Å, all at 4.08 Å and half at 10.49 Å (0.7 μB on Co)", "energy_meV_per_magnetic_atom": 215}]}, "ground_state": {"method": "r²SCAN", "program": "dft", "energy_above_hull_meV_per_atom": 28}, "notes_on_the_results": {"notes": ["By their coarse meshes of k-points, the list's energies can be several meV off.", "Spins are parallel out to 3.98 Å, and opposed in all of the Co–Co pairs at 4.07 Å and in all at 4.66 Å. The spins form alternating (110) layers, 4.0 Å apart.", "This is the lowest state found from nine collinear starts. The list's distances and energies, per Co, are from rougher runs with fewer k-points, on the structure relaxed from parallel spins. With the two compared states relaxed and with the full k-points, this state lies 53 meV per Co below parallel spins. The list leaves out further states, from +164 up."]}}